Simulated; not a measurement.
{"material": "Nb(110) on TiSi₂(111) (C54 structure)", "family": "metal films on ceramics with which they would react", "design": {"metal": "Nb(110)", "substrate": "TiSi2(111)"}, "interface": "Nb(110) on TiSi₂(111) (C54 structure)", "metal_structure": "bcc", "model": "A clean film on a clean face, at 0 K. It is strained to a common cell with at least six of its atoms to a layer, and never to a smaller one or a multiple of that, even where the two lattices match, so it usually meets the face at many different sites. The work of adhesion is the work to part them, or twice the metal's surface energy if that is less. The contact angle follows from it by the Young–Dupré equation.", "method": "r²SCAN+rVV10 with PAW at 450 eV, in the DFT code. The learned potential PET-MAD searched for the face's reconstruction and the film's placing, and DFT relaxed the lowest that it found, with the ceramic's lower half held and the film's outer layers rigid. There is no dipole correction. Each material's crystal and surface energy, and an insulator's band edges, were calculated once beforehand, and aren't among this design's timed runs.", "check_against_measurements": {"summary": "This method failed its check. On 45 pairs that would react, changes in the work of adhesion were 1.3 J/m² from those of liquid drops, mostly read at second hand, where 0.45 was allowed and predicting none gives 0.94. Under half of the large changes had the right sign. The drops' works were divided by 0.78, for temperature. A real drop lies on the products of its reaction, while this film lies on the unreacted crystal. The angle was not scored, and the height and any barrier are unchecked.", "properties": {}}, "work_of_adhesion_J_per_m2": 3.76, "work_to_part_J_per_m2": 3.76, "work_to_part_before_sides_relax_J_per_m2": 4.4, "work_to_part_by_PET_MAD_J_per_m2": 3.37, "given_back_as_sides_relax_J_per_m2": {"film": 0.3, "ceramic": 0.34}, "contact_angle_degrees": 59, "metal_surface_energy_J_per_m2": 2.48, "ceramic_surface_energy_mean_of_both_faces_J_per_m2": 1.87, "first_layer_above_highest_ceramic_atom_angstrom": 1.79, "first_layer_to_nearest_ceramic_atom": {"Nb–Si": {"least_angstrom": 2.46, "mean_angstrom": 2.58, "film_atoms": 12, "film_atoms_near_the_least": 12, "near_means_within_angstrom": 0.35}, "Nb–Ti": {"least_angstrom": 2.79, "mean_angstrom": 3.27, "film_atoms": 12, "film_atoms_near_the_least": 5, "near_means_within_angstrom": 0.35}}, "in_the_top_angstrom_of_a_cell_of_the_bare_face": "2 Si and 1 Ti", "area_angstrom2": 89.8, "film_principal_strains": [0.0187, -0.0431], "angle_as_laid_between_film_shortest_in_plane_bond_and_face_shortest_repeat_degrees": 33.6, "k_mesh": [5, 2, 1], "crystals": ["TiSi₂ is indexed in Fddd, with a = 4.771 Å, b = 8.210 Å, c = 8.514 Å, as DFT relaxed it. It started from the Crystallography Open Database's entry 1532210, which PET-MAD relaxed first."], "structure_relaxed_by_PET_MAD": {"cell_angstrom": [[4.748, 0.0, 0.0], [0.046, 18.921, 0.0], [0.0, 0.0, 30.205]], "elements": ["Si", "Si", "Si", "Si", "Si", "Si", "Si", "Si", "Ti", "Ti", "Ti", "Ti", "Ti", "Ti", "Ti", "Ti", "Si", "Si", "Si", "Si", "Si", "Si", "Si", "Si", "Si", "Si", "Si", "Si", "Si", "Si", "Si", "Si", "Ti", "Ti", "Ti", "Ti", "Ti", "Ti", "Ti", "Ti", "Si", "Si", "Si", "Si", "Si", "Si", "Si", "Si", "Si", "Si", "Si", "Si", "Si", "Si", "Si", "Si", "Ti", "Ti", "Ti", "Ti", "Ti", "Ti", "Ti", "Ti", "Si", "Si", "Si", "Si", "Si", "Si", "Si", "Si", "Nb", "Nb", "Nb", "Nb", "Nb", "Nb", "Nb", "Nb", "Nb", "Nb", "Nb", "Nb", "Nb", "Nb", "Nb", "Nb", "Nb", "Nb", "Nb", "Nb", "Nb", "Nb", "Nb", "Nb", "Nb", "Nb", "Nb", "Nb", "Nb", "Nb", "Nb", "Nb", "Nb", "Nb", "Nb", "Nb", "Nb", "Nb", "Nb", "Nb", "Nb", "Nb", "Nb", "Nb", "Nb", "Nb", "Nb", "Nb"], "positions_angstrom": [[1.076, 2.64, 5.5], [2.275, 7.371, 5.5], [3.473, 12.101, 5.5], [4.672, 16.831, 5.5], [2.355, 0.714, 6.138], [3.554, 5.444, 6.138], [4.752, 10.174, 6.138], [1.203, 14.905, 6.138], [3.512, 2.984, 6.47], [4.711, 7.714, 6.47], [1.161, 12.444, 6.47], [2.36, 17.175, 6.47], [4.685, 0.208, 7.251], [1.135, 4.938, 7.251], [2.334, 9.668, 7.251], [3.532, 14.399, 7.251], [1.142, 2.415, 7.841], [2.341, 7.145, 7.841], [3.539, 11.876, 7.841], [4.738, 16.606, 7.841], [3.533, 4.353, 8.609], [4.731, 9.083, 8.609], [1.182, 13.813, 8.609], [2.38, 18.543, 8.609], [3.456, 1.83, 8.888], [4.654, 6.56, 8.888], [1.105, 11.29, 8.888], [2.304, 16.021, 8.888], [1.099, 3.791, 9.843], [2.298, 8.522, 9.843], [3.496, 13.252, 9.843], [4.694, 17.982, 9.843], [1.129, 1.25, 10.164], [2.328, 5.981, 10.164], [3.526, 10.711, 10.164], [4.725, 15.441, 10.164], [3.455, 3.17, 11.1], [4.696, 7.898, 11.081], [1.177, 12.633, 11.085], [2.33, 17.351, 11.063], [3.517, 0.62, 11.358], [4.701, 5.341, 11.353], [1.209, 10.1, 11.423], [2.4, 14.818, 11.401], [1.099, 2.619, 12.39], [2.347, 7.31, 12.352], [3.624, 12.024, 12.383], [4.748, 16.782, 12.353], [1.039, 0.104, 12.556], [2.252, 4.806, 12.682], [3.489, 9.53, 12.66], [4.721, 14.263, 12.642], [3.403, 1.949, 13.36], [4.631, 6.664, 13.328], [1.206, 11.514, 13.479], [2.333, 16.194, 13.4], [4.553, 4.192, 14.082], [1.116, 8.904, 13.873], [2.444, 13.705, 13.945], [3.501, 18.415, 13.952], [1.105, 1.313, 14.766], [2.218, 6.219, 14.814], [3.769, 10.854, 14.822], [4.574, 15.58, 14.81], [1.894, 3.796, 15.424], [3.0, 8.568, 15.65], [5.022, 13.057, 15.374], [1.094, 17.767, 14.8], [3.545, 2.099, 15.681], [4.612, 6.709, 15.619], [1.45, 10.625, 15.74], [2.21, 15.665, 15.743], [3.097, 6.959, 17.71], [5.433, 8.58, 17.318], [3.023, 10.152, 17.743], [5.255, 11.724, 17.752], [2.967, 13.242, 17.149], [5.474, 14.713, 17.592], [3.385, 16.376, 17.801], [5.726, 17.844, 17.382], [3.336, 19.413, 17.583], [5.758, 21.131, 17.44], [3.397, 22.801, 17.596], [5.66, 5.343, 17.522], [3.211, 5.315, 20.012], [5.534, 6.927, 19.952], [3.124, 8.496, 20.013], [5.466, 10.037, 20.013], [3.078, 11.689, 20.012], [5.506, 13.242, 20.033], [3.176, 14.736, 19.964], [5.631, 16.375, 19.992], [3.261, 17.96, 20.02], [5.652, 19.509, 19.909], [3.289, 21.069, 19.924], [5.678, 22.637, 19.933], [3.174, 6.895, 22.375], [5.551, 8.472, 22.375], [3.181, 10.049, 22.375], [5.559, 11.626, 22.375], [3.189, 13.202, 22.375], [5.567, 14.779, 22.375], [3.197, 16.356, 22.375], [5.574, 17.933, 22.375], [3.204, 19.509, 22.375], [5.582, 21.086, 22.375], [3.212, 22.663, 22.375], [5.544, 5.319, 22.375], [3.17, 5.319, 24.705], [5.548, 6.895, 24.705], [3.178, 8.472, 24.705], [5.555, 10.049, 24.705], [3.185, 11.626, 24.705], [5.563, 13.202, 24.705], [3.193, 14.779, 24.705], [5.571, 16.356, 24.705], [3.201, 17.933, 24.705], [5.578, 19.509, 24.705], [3.208, 21.086, 24.705], [5.586, 22.663, 24.705]]}, "structure_relaxed_by_DFT": {"cell_angstrom": [[4.748, 0.0, 0.0], [0.046, 18.921, 0.0], [0.0, 0.0, 30.205]], "elements": ["Si", "Si", "Si", "Si", "Si", "Si", "Si", "Si", "Ti", "Ti", "Ti", "Ti", "Ti", "Ti", "Ti", "Ti", "Si", "Si", "Si", "Si", "Si", "Si", "Si", "Si", "Si", "Si", "Si", "Si", "Si", "Si", "Si", "Si", "Ti", "Ti", "Ti", "Ti", "Ti", "Ti", "Ti", "Ti", "Si", "Si", "Si", "Si", "Si", "Si", "Si", "Si", "Si", "Si", "Si", "Si", "Si", "Si", "Si", "Si", "Ti", "Ti", "Ti", "Ti", "Ti", "Ti", "Ti", "Ti", "Si", "Si", "Si", "Si", "Si", "Si", "Si", "Si", "Nb", "Nb", "Nb", "Nb", "Nb", "Nb", "Nb", "Nb", "Nb", "Nb", "Nb", "Nb", "Nb", "Nb", "Nb", "Nb", "Nb", "Nb", "Nb", "Nb", "Nb", "Nb", "Nb", "Nb", "Nb", "Nb", "Nb", "Nb", "Nb", "Nb", "Nb", "Nb", "Nb", "Nb", "Nb", "Nb", "Nb", "Nb", "Nb", "Nb", "Nb", "Nb", "Nb", "Nb", "Nb", "Nb", "Nb", "Nb"], "positions_angstrom": [[1.076, 2.64, 5.5], [2.275, 7.371, 5.5], [3.473, 12.101, 5.5], [4.672, 16.831, 5.5], [2.355, 0.714, 6.138], [3.554, 5.444, 6.138], [4.752, 10.174, 6.138], [1.203, 14.905, 6.138], [3.512, 2.984, 6.47], [4.711, 7.714, 6.47], [1.161, 12.444, 6.47], [2.36, 17.175, 6.47], [4.685, 0.208, 7.251], [1.135, 4.938, 7.251], [2.334, 9.668, 7.251], [3.532, 14.399, 7.251], [1.142, 2.415, 7.841], [2.341, 7.145, 7.841], [3.539, 11.876, 7.841], [4.738, 16.606, 7.841], [3.533, 4.353, 8.609], [4.731, 9.083, 8.609], [1.182, 13.813, 8.609], [2.38, 18.543, 8.609], [3.456, 1.83, 8.888], [4.654, 6.56, 8.888], [1.105, 11.29, 8.888], [2.304, 16.021, 8.888], [1.099, 3.791, 9.843], [2.298, 8.522, 9.843], [3.496, 13.252, 9.843], [4.694, 17.982, 9.843], [1.129, 1.25, 10.164], [2.328, 5.981, 10.164], [3.526, 10.711, 10.164], [4.725, 15.441, 10.164], [3.436, 3.165, 11.087], [4.677, 7.9, 11.075], [1.165, 12.635, 11.07], [2.312, 17.36, 11.047], [3.513, 0.621, 11.363], [4.688, 5.336, 11.364], [1.179, 10.099, 11.426], [2.38, 14.827, 11.392], [1.074, 2.621, 12.378], [2.322, 7.322, 12.345], [3.606, 12.027, 12.358], [4.715, 16.788, 12.338], [1.066, 0.087, 12.575], [2.23, 4.806, 12.683], [3.466, 9.53, 12.67], [4.718, 14.254, 12.644], [3.376, 1.944, 13.365], [4.609, 6.66, 13.322], [1.212, 11.511, 13.482], [2.324, 16.19, 13.394], [4.535, 4.177, 14.046], [1.08, 8.902, 13.865], [2.415, 13.694, 13.919], [3.48, 18.393, 13.98], [1.097, 1.302, 14.774], [2.214, 6.205, 14.818], [3.786, 10.866, 14.835], [4.554, 15.557, 14.811], [1.904, 3.789, 15.38], [3.023, 8.57, 15.618], [5.032, 13.065, 15.39], [1.086, 17.745, 14.809], [3.532, 2.062, 15.676], [4.595, 6.677, 15.606], [1.468, 10.616, 15.723], [2.198, 15.598, 15.701], [3.072, 6.951, 17.683], [5.436, 8.58, 17.268], [3.066, 10.163, 17.704], [5.282, 11.729, 17.709], [2.942, 13.228, 17.128], [5.432, 14.737, 17.559], [3.39, 16.39, 17.698], [5.744, 17.886, 17.362], [3.317, 19.434, 17.621], [5.739, 21.16, 17.399], [3.371, 22.809, 17.561], [5.639, 5.342, 17.494], [3.19, 5.314, 19.954], [5.539, 6.923, 19.917], [3.134, 8.496, 19.96], [5.473, 10.036, 19.961], [3.092, 11.695, 19.952], [5.498, 13.246, 19.975], [3.181, 14.766, 19.915], [5.634, 16.389, 19.934], [3.275, 17.954, 19.971], [5.658, 19.517, 19.87], [3.274, 21.092, 19.901], [5.652, 22.638, 19.891], [3.178, 6.898, 22.28], [5.556, 8.474, 22.28], [3.186, 10.051, 22.28], [5.563, 11.628, 22.28], [3.193, 13.205, 22.28], [5.571, 14.781, 22.28], [3.201, 16.358, 22.28], [5.579, 17.935, 22.28], [3.209, 19.512, 22.28], [5.586, 21.088, 22.28], [3.216, 22.665, 22.28], [5.548, 5.321, 22.28], [3.174, 5.321, 24.61], [5.552, 6.898, 24.61], [3.182, 8.474, 24.61], [5.56, 10.051, 24.61], [3.19, 11.628, 24.61], [5.567, 13.205, 24.61], [3.197, 14.781, 24.61], [5.575, 16.358, 24.61], [3.205, 17.935, 24.61], [5.582, 19.512, 24.61], [3.212, 21.088, 24.61], [5.59, 22.665, 24.61]]}, "notes_on_the_results": {"warnings": ["By PET-MAD's energies of known phases, these two would react, by 0.46 eV an atom. This is their contact before any new phase has grown."]}, "run_times": ["search of a film's placings with PET-MAD (120 atoms): 66 s on 16 vCPUs (AMD EPYC).", "r²SCAN+rVV10 relaxation of a slab, 5 runs (48 to 120 atoms): 90 to 651 s each on 16 vCPUs (Intel Xeon)."]}